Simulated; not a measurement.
{"material": "amorphous SiO₂/largely crystalline HfO₂ with an oxide layer of 50% Be and 50% Mg", "family": "dipole layers between amorphous silica and largely crystalline hafnia", "design": {"dopant": "Mg", "codopant": "Be", "share": 50}, "added_cations_1e14_per_cm2": {"Be": 3.63, "Mg": 3.63}, "method": "Learned potentials made this structure. NEP89 quenched the two films, and PET-MAD relaxed them, and then, with every mass set to 25 u, melted the middle of the stack at 5000 K, held it at 3200 K for 4.5 ps, cooled it to 1400 K in 9 ps and then to 100 K, and relaxed it. r²SCAN at 500 eV (PAW, Γ point, dipole correction) then relaxed it for up to 12 steps, towards 0.12 eV/Å. Atoms tagged 0 stayed where the potentials put them, and those tagged 2 moved as one body. The undoped stacks' and crystalline oxides' values were calculated beforehand in the DFT code, with the same PAW files. A threshold shift is the vacuum step of a blank, which is the same stack with a layer of HfO₂, less this stack's.", "check_against_measurements": "This method missed its check: for six elements, differences between mean shifts were 0.32 V off, where 0.25 was allowed and predicting no change gives 0.44. That supports a large change's direction, and not its size. The other quantities are unchecked. No measured shift was compared for Be.", "limits": "There is no silicon channel, gate metal or fixed charge, and the layer was put at the interface by hand. The potentials have no explicit long-range electrostatics. PET-MAD's energies favour large dipoles more than r²SCAN's do, so it probably exaggerates differences between layers. The slab's free faces can set its gap. The melt's height is fixed by an assumed volume for each oxide, which the added thickness mostly repeats.", "note": "This is one small glass. Its step scatters from glass to glass by 0.6 to 1.2 V, depending on the layer, so only the mean of many is a prediction. A state's shares are as the DFT code divides it among the atoms, and another division would give other shares.", "zero_of_the_shifts": "The blank only adds HfO₂ to HfO₂, which should shift nothing, yet its vacuum step lies 0.26 ± 0.05 V from that of the stack with no layer, for an unknown cause. So the zero of these shifts is unsure by about that much, and those from the blank were mostly more negative than the measured ones. This layer's mean shift is negative from the blank and positive from the stack with no layer, so the calculation doesn't show which way it moves a threshold.", "threshold_shift_of_all_cells_V": {"mean": -0.134, "standard_error": 0.073, "cells": 125, "mean_from_the_stack_with_no_layer": 0.137}, "r2SCAN": {"vacuum_step_hafnia_less_silica_eV": -1.771, "slab_gap_eV": 3.998, "highest_filled_state_shares": {"O": 0.95, "Si": 0.04, "Hf": 0.0, "Mg": 0.01, "Be": 0.0}, "lowest_empty_state_shares": {"O": 0.39, "Si": 0.0, "Hf": 0.61, "Mg": 0.0, "Be": 0.0}, "threshold_shift_V": -0.157, "largest_force_left_eV_per_angstrom": 0.116, "dopants": {"Be": {"effective_coordination_number": 2.95, "oxygen_bond_angstrom": 1.533, "share_of_its_oxygens_on_Si": 0.64, "share_of_its_oxygens_on_Hf": 0.55}, "Mg": {"effective_coordination_number": 4.34, "oxygen_bond_angstrom": 1.989, "share_of_its_oxygens_on_Si": 0.56, "share_of_its_oxygens_on_Hf": 0.56}}, "Si_O_Si_bridges": 40, "oxygens_on_one_Si": 16, "O_O_bonds": 0}, "structure_from_the_learned_potentials": {"cell_angstrom": [10.5, 10.5, 27.0], "elements": "O O O O Si O O Si Si Si O O Si O O O O Si Si O O O O O Si Si O Si O O O O O Si Si Si O Si Si Si Si O O O O O O Si O O O O O O O O O O Si Si Si O O Si O O Si O O O Si O O O O O Hf O O Hf O O O O Hf O O O O O O O Hf O Hf O Hf O O Hf O O Hf Hf Hf Hf O Hf Hf O O Hf O O Hf O O O O O O Hf Hf O Hf O O O O O Hf Hf Hf O O Hf O Hf O O Hf O O O O Mg Be Be O O O Be Be O Mg O Mg Mg O O", "tags": "1011010000011000100100010110010101111111100011011001010111101110100100012111122221221221111122111222111211122112121221212111211212122222122112221111111111111111", "positions_angstrom": [[1.874, 6.595, 10.695], [8.428, 9.501, 7.19], [1.197, 2.644, 9.37], [4.827, 7.002, 12.167], [6.46, 1.243, 5.714], [9.048, 7.445, 11.724], [7.334, 5.438, 5.431], [0.918, 10.482, 6.228], [5.293, 10.36, 7.958], [8.407, 6.592, 5.889], [3.147, 2.494, 5.797], [1.422, 3.18, 11.846], [7.586, 7.805, 10.962], [2.041, 4.934, 5.767], [6.105, 4.55, 7.68], [6.341, 0.931, 7.306], [4.886, 10.376, 9.596], [0.314, 2.493, 8.04], [7.405, 8.448, 7.886], [2.191, 9.63, 9.699], [0.814, 1.424, 6.95], [8.409, 8.034, 5.058], [5.873, 8.886, 7.497], [5.417, 4.499, 12.057], [0.693, 5.272, 6.635], [9.879, 10.156, 15.076], [3.589, 2.733, 13.075], [3.574, 0.929, 5.842], [9.287, 2.164, 8.434], [5.231, 2.819, 9.494], [3.861, 0.274, 7.318], [3.758, 9.514, 11.882], [2.281, 0.068, 5.33], [0.699, 9.395, 9.058], [1.526, 6.545, 12.306], [2.439, 1.964, 12.268], [5.3, 3.833, 14.604], [0.826, 6.4, 9.458], [9.121, 1.327, 9.836], [9.199, 6.172, 12.885], [3.424, 10.277, 10.502], [7.872, 6.982, 7.381], [10.147, 10.115, 5.279], [5.003, 0.852, 5.044], [6.901, 8.728, 12.082], [0.13, 7.905, 9.428], [0.218, 3.897, 7.299], [5.08, 3.328, 13.097], [3.151, 1.319, 10.927], [9.927, 5.966, 5.864], [1.153, 6.205, 7.862], [6.873, 6.373, 10.751], [7.592, 0.254, 5.053], [1.128, 8.116, 12.825], [3.555, 4.084, 7.807], [7.7, 0.975, 10.374], [4.684, 5.42, 9.764], [6.63, 10.383, 13.986], [0.482, 3.479, 10.578], [6.264, 4.364, 6.049], [5.387, 5.84, 11.164], [10.197, 0.056, 9.677], [0.115, 4.97, 9.983], [4.898, 4.13, 8.721], [0.686, 9.201, 15.453], [6.743, 2.852, 5.599], [3.355, 4.049, 6.182], [0.197, 5.658, 12.596], [0.94, 9.397, 7.432], [4.732, 4.597, 5.493], [8.635, 9.6, 5.581], [7.639, 8.51, 9.501], [4.76, 9.486, 20.141], [3.076, 9.444, 16.244], [3.435, 4.205, 18.27], [8.714, 9.325, 16.015], [5.26, 9.078, 13.26], [7.529, 0.739, 21.901], [2.231, 9.484, 19.935], [0.989, 2.486, 21.523], [7.529, 7.742, 21.912], [9.314, 7.291, 14.118], [7.529, 4.235, 21.907], [5.086, 4.24, 21.949], [4.595, 3.981, 16.459], [5.086, 7.734, 21.952], [4.765, 2.488, 20.136], [6.034, 7.957, 14.833], [8.16, 0.737, 18.195], [8.649, 4.28, 18.402], [0.956, 4.084, 17.799], [6.107, 2.146, 12.52], [6.234, 2.486, 21.53], [10.008, 9.485, 20.144], [4.621, 7.887, 16.333], [10.153, 1.156, 15.379], [7.484, 2.651, 17.734], [5.087, 0.738, 21.952], [7.48, 5.995, 19.952], [6.233, 9.486, 21.533], [5.751, 2.112, 16.798], [0.847, 7.791, 17.885], [2.31, 9.574, 14.068], [0.984, 5.986, 21.526], [1.945, 2.384, 17.894], [1.909, 9.508, 17.903], [3.159, 2.448, 16.244], [3.646, 7.736, 20.421], [6.229, 5.987, 21.533], [8.701, 7.798, 18.244], [8.666, 5.995, 16.362], [8.893, 7.738, 20.434], [5.676, 9.812, 16.927], [7.479, 9.488, 19.948], [7.429, 5.995, 17.891], [4.763, 5.988, 20.133], [10.341, 4.24, 21.954], [8.662, 3.019, 16.213], [2.282, 7.739, 21.899], [0.88, 0.697, 17.869], [10.009, 5.99, 20.14], [2.167, 5.93, 17.718], [7.434, 9.404, 17.778], [0.825, 5.98, 16.148], [3.649, 4.237, 20.418], [3.462, 0.688, 18.244], [3.403, 7.739, 18.231], [2.236, 2.489, 19.935], [6.211, 4.456, 17.546], [2.282, 4.233, 21.892], [4.373, 0.713, 16.31], [3.651, 0.736, 20.418], [8.897, 4.238, 20.432], [10.342, 0.738, 21.952], [10.012, 2.49, 20.14], [0.988, 9.484, 21.525], [6.18, 7.51, 17.606], [8.899, 0.738, 20.43], [2.282, 0.734, 21.889], [3.8, 5.943, 16.342], [10.03, 7.446, 16.365], [2.233, 5.993, 19.939], [10.34, 7.734, 21.956], [7.484, 2.492, 19.946], [8.184, 5.0, 12.876], [5.893, 1.499, 10.576], [7.023, 1.237, 13.512], [9.024, 2.122, 15.035], [9.494, 9.73, 13.554], [4.088, 0.081, 14.358], [1.761, 0.754, 13.111], [3.814, 6.748, 13.281], [10.046, 8.399, 12.987], [2.677, 5.836, 13.116], [9.886, 4.453, 16.738], [9.586, 2.622, 10.911], [7.775, 8.754, 14.21], [8.133, 3.198, 12.283], [3.629, 7.991, 14.221], [8.273, 2.025, 13.759]]}, "structure_after_r2SCAN": {"cell_angstrom": [10.5, 10.5, 27.0], "elements": "O O O O Si O O Si Si Si O O Si O O O O Si Si O O O O O Si Si O Si O O O O O Si Si Si O Si Si Si Si O O O O O O Si O O O O O O O O O O Si Si Si O O Si O O Si O O O Si O O O O O Hf O O Hf O O O O Hf O O O O O O O Hf O Hf O Hf O O Hf O O Hf Hf Hf Hf O Hf Hf O O Hf O O Hf O O O O O O Hf Hf O Hf O O O O O Hf Hf Hf O O Hf O Hf O O Hf O O O O Mg Be Be O O O Be Be O Mg O Mg Mg O O", "tags": "1011010000011000100100010110010101111111100011011001010111101110100100012111122221221221111122111222111211122112121221212111211212122222122112221111111111111111", "positions_angstrom": [[2.024, 6.515, 10.603], [8.428, 9.501, 7.19], [1.242, 2.631, 9.338], [5.057, 6.977, 12.069], [6.46, 1.243, 5.714], [9.269, 7.309, 11.579], [7.334, 5.438, 5.431], [0.918, 10.482, 6.228], [5.293, 10.36, 7.958], [8.407, 6.592, 5.889], [3.147, 2.494, 5.797], [1.522, 3.151, 11.807], [7.803, 7.705, 10.869], [2.041, 4.934, 5.767], [6.105, 4.55, 7.68], [6.341, 0.931, 7.306], [4.94, 10.348, 9.593], [0.314, 2.493, 8.04], [7.405, 8.448, 7.886], [2.246, 9.614, 9.687], [0.814, 1.424, 6.95], [8.409, 8.034, 5.058], [5.873, 8.886, 7.497], [5.693, 4.45, 11.915], [0.693, 5.272, 6.635], [10.152, 10.122, 14.896], [3.742, 2.782, 12.961], [3.574, 0.929, 5.842], [9.287, 2.164, 8.434], [5.219, 2.81, 9.481], [3.861, 0.274, 7.318], [3.834, 9.438, 11.852], [2.281, 0.068, 5.33], [0.75, 9.387, 9.056], [1.754, 6.458, 12.222], [2.57, 1.97, 12.226], [5.536, 3.866, 14.445], [0.882, 6.381, 9.454], [9.176, 1.308, 9.83], [9.427, 6.11, 12.791], [3.484, 10.236, 10.491], [7.872, 6.982, 7.381], [10.147, 10.115, 5.279], [5.003, 0.852, 5.044], [7.177, 8.612, 12.028], [0.215, 7.896, 9.454], [0.218, 3.897, 7.299], [5.247, 3.322, 12.971], [3.246, 1.284, 10.895], [9.927, 5.966, 5.864], [1.153, 6.205, 7.862], [7.055, 6.3, 10.598], [7.592, 0.254, 5.053], [1.386, 8.032, 12.723], [3.555, 4.084, 7.807], [7.754, 0.962, 10.368], [4.735, 5.434, 9.736], [6.869, 10.33, 13.834], [0.556, 3.462, 10.561], [6.264, 4.364, 6.049], [5.574, 5.812, 11.059], [10.254, 0.048, 9.672], [0.165, 4.958, 9.991], [4.898, 4.13, 8.721], [0.952, 9.168, 15.297], [6.743, 2.852, 5.599], [3.355, 4.049, 6.182], [0.431, 5.581, 12.57], [0.94, 9.397, 7.432], [4.732, 4.597, 5.493], [8.635, 9.6, 5.581], [7.727, 8.519, 9.474], [5.076, 9.419, 19.919], [3.361, 9.41, 16.05], [3.73, 4.132, 18.074], [8.979, 9.287, 15.818], [5.505, 9.01, 13.132], [7.845, 0.673, 21.678], [2.547, 9.418, 19.712], [1.305, 2.42, 21.301], [7.845, 7.675, 21.69], [9.574, 7.275, 13.974], [7.845, 4.168, 21.685], [5.402, 4.174, 21.727], [4.894, 3.917, 16.311], [5.401, 7.668, 21.73], [5.08, 2.422, 19.914], [6.308, 7.916, 14.676], [8.461, 0.67, 17.975], [8.979, 4.215, 18.18], [1.265, 4.023, 17.567], [6.24, 2.102, 12.446], [6.55, 2.42, 21.307], [10.323, 9.419, 19.922], [4.901, 7.832, 16.178], [10.395, 1.124, 15.204], [7.8, 2.585, 17.512], [5.403, 0.672, 21.73], [7.796, 5.928, 19.729], [6.548, 9.419, 21.31], [6.068, 2.051, 16.57], [1.162, 7.721, 17.692], [2.58, 9.524, 13.902], [1.3, 5.92, 21.303], [2.241, 2.317, 17.678], [2.196, 9.458, 17.696], [3.472, 2.384, 16.05], [3.962, 7.67, 20.198], [6.544, 5.921, 21.31], [9.018, 7.729, 18.025], [8.97, 5.932, 16.142], [9.209, 7.672, 20.212], [5.951, 9.749, 16.779], [7.795, 9.421, 19.725], [7.743, 5.92, 17.672], [5.079, 5.922, 19.91], [10.657, 4.174, 21.732], [8.928, 2.993, 15.978], [2.598, 7.673, 21.676], [1.169, 0.644, 17.671], [10.325, 5.923, 19.917], [2.454, 5.872, 17.498], [7.73, 9.337, 17.565], [1.114, 5.938, 15.942], [3.965, 4.171, 20.195], [3.755, 0.634, 18.037], [3.712, 7.696, 18.027], [2.552, 2.422, 19.712], [6.521, 4.378, 17.379], [2.598, 4.167, 21.67], [4.682, 0.658, 16.108], [3.967, 0.67, 20.196], [9.213, 4.172, 20.21], [10.658, 0.671, 21.73], [10.328, 2.424, 19.918], [1.303, 9.418, 21.302], [6.498, 7.433, 17.392], [9.215, 0.671, 20.207], [2.598, 0.668, 21.666], [4.091, 5.879, 16.173], [10.314, 7.403, 16.187], [2.549, 5.926, 19.717], [10.656, 7.668, 21.734], [7.8, 2.426, 19.724], [8.382, 4.971, 12.835], [5.95, 1.494, 10.518], [7.225, 1.188, 13.359], [9.273, 2.074, 14.82], [9.779, 9.687, 13.375], [4.366, 0.036, 14.172], [1.954, 0.753, 13.1], [4.054, 6.69, 13.184], [10.331, 8.336, 12.891], [2.941, 5.758, 12.983], [10.197, 4.395, 16.491], [9.668, 2.599, 10.885], [8.039, 8.733, 14.013], [8.194, 3.205, 12.183], [3.889, 7.918, 14.117], [8.481, 1.961, 13.576]]}, "run_times": ["melt and quench of 2 cells with the learned potential PET-MAD, 64 runs (160 atoms): 2,148 to 7,943 s each on 4 vCPUs (AMD EPYC, Intel Xeon).", "r²SCAN relaxation, 126 runs (160 atoms): 101 to 791 s each on 16 vCPUs (AMD EPYC, Intel Xeon).", "HSE06 single point, 4 runs (160 atoms): 426 to 880 s each on 16 vCPUs (AMD EPYC, Intel Xeon)."]}